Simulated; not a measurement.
{"formula": "La2MgSnO6", "space_group": "R-3", "property": "lattice thermal conductivity", "of": {"temperature_K": 300}, "method": {"name": "harmonic phonons by finite displacements in r²SCAN", "program": "Our DFT code for the forces and phonopy 4.13 for the interpolation, with our own scripts for the force constants and sums", "known_error": "In our tests of r²SCAN, 11 of 136 crystals with a measured structure had an imaginary mode, and in 7 crystals whose lowest mode was at 20i to 73i cm⁻¹, VASP's lay within 9 cm⁻¹ of it."}, "notes": ["The values leave out spin–orbit coupling.", "The remaining notes are on the crystal's structure and ground state.", "The gap in r²SCAN is typically 20 to 30% too narrow, by our tests."], "caution": "Some of these results are doubtful; see the notes after them.", "structure": {"cell": {"a": 5.707, "c": 13.712}, "sites": [["La", "6c", 0, 0, 0.2501], ["Mg", "3a", 0, 0, 0], ["Sn", "3b", 0, 0, 0.5], ["O", "18f", 0.0026, 0.419, 0.2504]], "relaxed_in": "r²SCAN", "starting_structure": "a calculated one from the Alexandria database"}, "values": {"conductivity_W_per_m_K": null}, "ground_state": {"method": "r²SCAN", "program": "our DFT code", "energy_above_hull_meV_per_atom": 15, "magnetic_order": "none"}, "notes_on_the_results": {"notes": ["No conductivity was calculated, since the Boltzmann equation needs every phonon to be real.", "There are imaginary modes at 1 of the 4 wavevectors that were calculated. The lowest calculated mode is 30i cm⁻¹ at Γ. It has 73% of its kinetic energy on O and 27% on La. O moves furthest. So the crystal would distort at 0 K, unless zero-point motion prevents it. Heat can make such a structure stable, which harmonic phonons can't show.", "The remaining notes are on the crystal's structure and ground state.", "The crystal lies 15 meV per atom above another structure of this formula, one from the Materials Project in space group P2_1/c."]}, "run_times": {"this_property": ["Our DFT code, r²SCAN single point, 51 runs: from 4 s (10 atoms, 4×4×4 k-mesh) to 13 s (20 atoms, 32 k-points) on 4 vCPUs (AMD EPYC), summing to 8.7 min.", "Our DFT code, r²SCAN DFPT permittivity and Born charges with their ground state (10 atoms, 4×4×4 k-mesh, further k-points of its own for the field's response): 12 s on 16 vCPUs (AMD EPYC).", "phonopy, phonon spectrum and thermal properties from given force constants (10 atoms): 2 s on 4 vCPUs (AMD EPYC).", "phonopy, phonon density of states from given force constants (10 atoms): 2 s on 4 vCPUs (AMD EPYC).", "Together these used 38 vCPU-minutes."]}}